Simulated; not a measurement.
{"formula": "ZrTi4In", "space_group": "Cmmm", "property": "magnetocrystalline anisotropy and orbital moments", "method": {"name": "r²SCAN with spin–orbit coupling, in the projected form, by second variation, summed by tetrahedra", "program": "dft", "known_error": "On 20 ferromagnetic metals in our tests, given their measured structures and orders, it had the measured easy direction for 16 and the anisotropy constant within a factor of two for 10, but another order can reverse its sign. r²SCAN has no unique form for spins that can tilt. On 60 random magnets with small cells, in the DFT code but with smearing, older PAW data and coarser k-meshes, the spin–orbit part in its multicollinear form, which we trust less, differed from the projected form's by a median of 21%, and had the other sign for 6. In the projected form, second variation came within 10% of self-consistent runs for 56 of the 58 of those that had both."}, "notes": ["In the calculated order, spins are opposed in all of the Ti1–Ti1 pairs at 2.81 Å and in none of the Ti1–Ti2 pairs at 2.81 Å. An element's sites are numbered as they come in the structure. The real crystal's pattern can be another.", "The anisotropy is for 0 K, and includes the dipolar energy. We haven't tested the orbital moments against measurements.", "The remaining notes are on the crystal's structure and ground state.", "r²SCAN can give a metal moments that are too large, or that the real one lacks, and can choose the wrong order."], "structure": {"cell": {"a": 4.355, "b": 12.298, "c": 4.246}, "sites": [["Zr", "2a", 0, 0, 0], ["Ti", "4i", 0, 0.3221, 0], ["Ti", "4j", 0, 0.1723, 0.5], ["In", "2c", 0.5, 0, 0.5]], "relaxed_in": "r²SCAN", "starting_structure": "a calculated one from the Alexandria database"}, "values": {"anisotropy_constant_MJ_per_m3": 0.01, "anisotropy_energy_meV_per_magnetic_atom": 0.0018, "easy_axis": "b", "hard_axis": "a", "direction_is_clear_of_the_k_point_error": false, "orbital_moments_μB": {"spins along b": {"Ti1": -0.009, "Ti2": -0.011}, "spins along c": {"Ti1": -0.01, "Ti2": -0.011}}}, "ground_state": {"method": "r²SCAN", "program": "dft", "energy_above_hull_meV_per_atom": 35, "magnetic_order": "antiferromagnetic"}, "notes_on_the_results": {"notes": ["Spin–orbit coupling is added to the collinear state by second variation. In r²SCAN the spin moments within atomic spheres are Ti1 ±0.45, Ti2 ±0.60 μB.", "The easiest direction comes out as b. Spins along c cost 0.0018 meV per magnetic atom more, and along a, the hardest, 0.0053. The barrier between the first two is K = 0.0102 MJ/m³, to within about 0.0206 from the k-points and how they are summed. K is too near its error, so which direction is easier isn't settled.", "In meV per magnetic atom, the energy along c less that along b is made of +0.0026 from spin–orbit coupling in second variation with smearing, −0.0007 from removing the smearing and −0.0001 from the dipolar fields between the atoms (without a sample's shape). Half the change in each element's spin–orbit energy is Zr +0.0017, Ti +0.0022, In −0.0012. That splits what two elements cause together equally between them, and would add up to the first part if second order were exact.", "Orbital moments are means over a site's atoms, projected on orthogonalised (Löwdin) atomic orbitals, in second variation, and positive where parallel to the atom's spin.", "The dipolar part is summed over the spin density of the run without spin–orbit coupling. It leaves out each atom's field on itself, taking an atom to be all the points that lie nearest to it. With touching spheres as the atoms, it would be +0.0000 meV per magnetic atom, in place of −0.0001.", "In its projected form, r²SCAN sees the spin density only along the direction that is being tested, so a tilt of the spins away from that direction has no exchange field.", "The finest k-mesh has 2,592 points. The directions' energies are summed on it by tetrahedra, which have no smearing but converge more slowly with the k-mesh. The density, the spin and orbital moments and the elements' shares have a Gaussian smearing of 0.1 eV. The PAW data and the cutoff, of 396 eV, are the defaults of the DFT code."]}, "run_times": {"this_property": ["r²SCAN single point (6 atoms, 324 k-points, spin-polarised): 13 s on 4 vCPUs (AMD EPYC).", "NumPy and SciPy, dipolar sum over the spin density: 2 s on 4 vCPUs (AMD EPYC).", "r²SCAN single point with force-theorem magnetic anisotropy, continued from the converged state (6 atoms, 324 k-points, 2,592-point k-mesh for the non-self-consistent bands, spin-polarised): 90 s on 4 vCPUs (AMD EPYC).", "Together these used 7.0 vCPU-minutes."]}}